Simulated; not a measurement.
{"step": "HCl* → Cl* + H*", "covered_by": "I*, 6 in the cell, or 6.0 a nm²", "face": "Rh(111)", "about": "Part of a network of reactions for the thermal atomic layer deposition of Rh on itself. The slab was cut from the crystal at rev-vdW-DF2's lattice (a = 3.811 Å), and is 6.6 Å thick, with its lowest 50% of atoms held. In rev-vdW-DF2's tests of this slab with Cl, CO and an adatom, a finer k-mesh than the energies' moved an energy of adsorption by up to 0.01 eV (0.6%), a wider cell (where the site was the same) by 0.04 eV (2.1%), and more held layers by 0.06 eV (3.0%), where the percentages are of those energies' mean size. The clean slab has no moment in rev-vdW-DF2, but r²SCAN+rVV10 has a magnetic state that is 3 meV an atom lower, which isn't used.", "method": "Plane-wave PAW DFT in our DFT code. rev-vdW-DF2 made the structures and vibrations, from starts that learned potentials proposed, and r²SCAN+rVV10, optB88-vdW and RPBE are single points on those structures. optB88-vdW is close kin to rev-vdW-DF2, so their agreement shows little. RPBE has no dispersion, so it binds large fragments too weakly, to the slab and to each other. A star marks what is adsorbed. Energies are electronic, with no zero-point energy unless they say so. PET-MAD ran with D3 dispersion. The slab is Rh64, with its lowest 32 atoms held, in a cell of 1.01 nm² by 22.5 Å, with a dipole correction. Its k-mesh is 2×2 shifted for structures and 3×3 shifted for energies, which are extrapolated from a Gaussian smearing of 0.2 eV. Each energy had a search for lower electronic states. rev-vdW-DF2's also tested for a magnet, and the other methods have spin only where it found one. In a bond or a structure the slab's atoms are marked (s) and the layer's (l), and z is from the slab's highest atom under the layer alone. Atoms count as bonded within 1.22 times the sum of their covalent radii plus 0.1 Å, and hollows of different stacking aren't told apart. Wavenumbers are with the slab held still, so by the reduced mass the stretch of a bond to one of its atoms is too low, by up to about half where that atom is much the lighter. The layer is held still too, so the stretch of a heavy atom's bond to one of its light atoms can be several times too low. The layer's copies are spectators, and whatever the equation names is added to them. Every structure has that same count, which stay whole on the slab but are arranged anew, and its energy is taken against the layer alone, as its own search arranged it, which needn't be the lowest way. What is added can squeeze the spectators into the rest of a small cell, which can cost more than on a wide face at this coverage. Only a metal atom that is added, bare or in a complex, may bond to spectators, and not if one of its ligands is their like. Any other bond to one counts as another species, and so as another step. Whether such a layer would form, or last at a process's temperature, isn't tested here. Each reactant and product is at its lowest found, in a cell of its own with the whole layer.", "the_layer_alone_in_rev-vdW-DF2": {"copies_by_their_bonds": {"I to 3 Rh": 4, "I to 1 Rh": 1, "I to 2 Rh": 1}}, "search": "The learned potential PET-MAD began 18 scans and 40 guesses with the bonds half made, tried tops in 32 further arrangements of the spectators, and refined the lowest. DFT tried 3 of its lowest paths, and a lower one may exist. Moves between sites, of the spectators too, are taken to be faster than the step.", "known_errors": ["Against 15 barriers of small molecules on Ru, Rh, Ir and NiAl, derived from measurements (three are those of functionals that match molecular beams, one of them RPBE), the mean absolute error was 0.41 eV (46% of the mean size) in rev-vdW-DF2, 0.50 (55%) in r²SCAN+rVV10, 0.35 (39%) in optB88-vdW and 0.16 (18%) in RPBE. On average rev-vdW-DF2 put the 7 from the gas 0.56 eV (77%) too low, the 5 splittings on the surface 0.29 eV (31%) too low and the 3 recombinations 0.28 eV (22%) too high. In rev-vdW-DF2, 29 differences between them of over 0.2 eV (0.87 on average) were 58% off, and 86% had the right sign. So rev-vdW-DF2 missed our pass mark (0.2 eV and 25%, with differences under 50% off and 85% right in sign). RPBE met it. Trends between faces are barely tested. No measured case had a halogen, a precursor or a large ligand, or was on Mo or a silicide.", "That check is of clean faces. Among spectators only two values were checked, water's binding among O on Ru and CO's barrier to burning among O on Rh (with 0.44 of a layer, against the measured 0.5), and the mean absolute error was 0.18 eV (20% of the mean size) in rev-vdW-DF2, 0.33 (37%) in r²SCAN+rVV10, 0.18 (21%) in optB88-vdW and 0.27 (30%) in RPBE. These are too few for a pass.", "A lower arrangement may exist. A fragment that is no step's reactant has seldom had such a start.", "Of 161 random states and tops on covered faces, a search twice as long from another seed found one lower by over 0.1 eV for 29 (18%), by 1.12 eV at most, and only a higher one for 25. It found one for 1 of the 2 that had none.", "In 14 random cases with no spin in the narrower cells, VASP's r²SCAN+rVV10 gave the saddles' heights over their two ends within 0.008 eV of this program's on average (1.0% of their mean size), and 0.04 eV at worst."], "outcome": "The top is a saddle that was converged on DFT's forces, with a negative curvature along its mode. DFT relaxations from its two sides gave the structures before and after it. Those could stop at 0.05 eV/Å, so either may be a shelf and no true minimum.", "top_above_the_reactants_eV": {"covered": {"rev-vdW-DF2": 0.14, "r²SCAN+rVV10": 0.08, "optB88-vdW": 0.18, "RPBE": 0.34, "range": "0.26 eV, 141% of their mean size (0.10 eV without RPBE)"}, "clean": {"rev-vdW-DF2": 0.0, "r²SCAN+rVV10": 0.0, "optB88-vdW": 0.0, "RPBE": 0.0}}, "top_above_the_free_molecule_eV": {"covered": {"rev-vdW-DF2": -0.26, "r²SCAN+rVV10": -0.37, "optB88-vdW": -0.27, "RPBE": 0.45, "range": "0.82 eV, 243% of their mean size (0.11 eV without RPBE)", "signs": "differ, but only by RPBE's"}, "clean": {"rev-vdW-DF2": -0.32, "r²SCAN+rVV10": -0.44, "optB88-vdW": -0.34, "RPBE": 0.16}}, "top_above_the_products_eV": {"covered": {"rev-vdW-DF2": 0.79, "r²SCAN+rVV10": 0.88, "optB88-vdW": 0.78, "RPBE": 0.66, "range": "0.22 eV, 28% of their mean size (0.10 eV without RPBE)"}, "clean": {"rev-vdW-DF2": 1.52, "r²SCAN+rVV10": 1.73, "optB88-vdW": 1.44, "RPBE": 1.28}}, "reaction_energy_eV": {"covered": {"rev-vdW-DF2": -0.64, "r²SCAN+rVV10": -0.81, "optB88-vdW": -0.6, "RPBE": -0.32, "range": "0.49 eV, 83% of their mean size (0.21 eV without RPBE)", "signs": "agree"}, "clean": {"rev-vdW-DF2": -1.52, "r²SCAN+rVV10": -1.73, "optB88-vdW": -1.43, "RPBE": -1.29}}, "rise_of_the_top_from_the_clean_face_eV": {"rev-vdW-DF2": 0.06, "r²SCAN+rVV10": 0.08, "optB88-vdW": 0.07, "RPBE": 0.29, "range": "0.23 eV, 184% of their mean size (0.02 eV without RPBE)", "signs": "agree"}, "rates": {"about": "By transition-state theory, at kT/h over the highest in free energy of the top and the two sides, with no tunnelling, diffusion or count of equivalent paths. Where two fragments meet, a constant is per site, and is to be multiplied by both coverages. The adsorbate's atoms vibrate harmonically on a rigid slab, with imaginary modes and those under 50 cm⁻¹ raised to that, which understates the entropy of what is loosely bound. They leave out the layer's own vibrations and the entropy of its arrangements.", "°C": [200, 300, 400], "forward": {"rev-vdW-DF2_zero_point_change_to_the_top_eV": -0.04, "rev-vdW-DF2_prefactor_over_the_top_at_300_°C_per_s": "6.7e+11", "log10_rate_constant_per_s": {"rev-vdW-DF2": [10.8, 10.9, 11.1], "r²SCAN+rVV10": [11.5, 11.5, 11.6], "optB88-vdW": [10.4, 10.6, 10.8], "RPBE": [8.7, 9.2, 9.6], "range": [2.8, 2.3, 2.0], "range_without_RPBE": [1.1, 0.9, 0.8]}}, "backward": {"rev-vdW-DF2_zero_point_change_to_the_top_eV": -0.06, "rev-vdW-DF2_prefactor_over_the_top_at_300_°C_per_s": "1.4e+13", "log10_rate_constant_per_s": {"rev-vdW-DF2": [5.3, 6.7, 7.7], "r²SCAN+rVV10": [4.3, 5.9, 7.0], "optB88-vdW": [5.4, 6.9, 7.8], "RPBE": [6.7, 7.9, 8.7], "range": [2.4, 2.0, 1.7], "range_without_RPBE": [1.1, 1.0, 0.8]}}, "from_the_gas": {"about": "Of an ideal gas that is trapped at every collision, and then either leaves or takes this step, on 15 sites a nm². It assumes a free way to where the path begins, which may be a ready hole in the layer, so the real chance may be orders of magnitude lower.", "collisions_per_site_and_s_at_10_Pa": [13000.0, 12000.0, 11000.0], "log10_chance_per_collision_if_the_way_in_is_free": {"rev-vdW-DF2": [-0.1, -0.2, -0.3], "r²SCAN+rVV10": [0.0, 0.0, -0.1], "optB88-vdW": [-0.1, -0.2, -0.3], "RPBE": [-6.8, -6.0, -5.4], "range": [6.8, 6.0, 5.3], "range_without_RPBE": [0.1, 0.2, 0.2]}}}, "in_rev-vdW-DF2": {"apart": {"HCl*": "no bond to the slab", "Cl*": "Cl to 1 Rh", "H*": "H to 3 Rh"}, "along_the_path": {"before": {"eV_against_the_top_on_the_structures_mesh": -0.13, "parting_Cl1–H2_Å": 1.34, "bonded": "no bond to the slab"}, "top": {"eV_against_the_top_on_the_structures_mesh": 0.0, "parting_Cl1–H2_Å": 1.42, "bonded": "Cl to 1 Rh"}, "after": {"eV_against_the_top_on_the_structures_mesh": -0.6, "parting_Cl1–H2_Å": 2.5, "bonded": "Cl to 1 Rh; H to 3 Rh"}}, "at_the_top": {"bonds_to_the_slab_Å": {"Cl1–Rh(s)": [2.77]}, "own_bonds_Å": {"Cl1–H2": 1.42}, "bader_charge_e": -0.14, "bader_charges_e": {"Cl1": -0.38, "H2": 0.24}, "work_function_eV": {"the_layer_alone": 4.68, "with_it": 4.77}, "wavenumbers_cm-1": "88i 85 107 293 360 1399", "to_the_nearest_spectators_Å": ["H2–I(l) 2.99", "Cl1–I(l) 3.55", "Cl1–I(l) 3.90"], "structure_Å": "Cl1 0.00 0.00 2.69; H2 -0.97 -0.18 1.67; Rh(s) 0.28 -0.20 -0.06; I(l) -3.78 0.75 2.10; I(l) 0.28 -3.49 2.07; I(l) -1.10 3.69 2.06"}}, "notes": ["HCl* is bound differently on the clean face (Cl to 1 Rh), so the two faces' values are of unlike states.", "The clean face's top is no saddle.", "In RPBE the reactant lies above the free molecule at this structure, so barriers and rates from that state mean little there."], "doubts": ["The barrier to getting through the layer from the gas has no estimate here, and may be what limits this step."], "run_times": ["a search for a fragment's layers with the learned potential PET-MAD (74 atoms): 710 s on 16 vCPUs (AMD EPYC).", "anneals by molecular dynamics, and relaxations with a learned potential, and not DFT (70 atoms): 115 s on one shared H100.", "relaxations with a learned potential, and not DFT (70 atoms): 1 s on one shared H100.", "rev-vdW-DF2 relaxation of a slab in our DFT code, 4 runs (70 atoms): 47 to 115 s each on 16 vCPUs (AMD EPYC).", "rev-vdW-DF2 single point on a slab in our DFT code, with a search for lower electronic states, 3 runs (70 to 72 atoms): 24 to 297 s each on 16 vCPUs (AMD EPYC).", "a search for a fragment's poses with the learned potential PET-MAD (66 atoms): 140 s on 16 vCPUs (AMD EPYC).", "a search for a step's saddles with the learned potential PET-MAD, 2 runs (66 to 72 atoms): 854 to 1,580 s each on 16 vCPUs (AMD EPYC, Intel Xeon).", "a search for a fragment's poses among spectators with the learned potential PET-MAD (72 atoms): 209 s on 16 vCPUs (AMD EPYC).", "rev-vdW-DF2 search for a saddle and its ends in our DFT code, with the learned potential PET-MAD choosing the steps (72 atoms): 888 s on 16 vCPUs (Intel Xeon).", "r²SCAN+rVV10 single point on a slab in our DFT code, with a search for lower electronic states, 2 runs (70 to 72 atoms): 101 to 150 s each on 16 vCPUs (AMD EPYC).", "optB88-vdW single point on a slab in our DFT code, with a search for lower electronic states, 2 runs (70 to 72 atoms): 30 to 42 s each on 16 vCPUs (AMD EPYC).", "RPBE single point on a slab in our DFT code, with a search for lower electronic states, 2 runs (70 to 72 atoms): 32 to 49 s each on 16 vCPUs (AMD EPYC, Intel Xeon).", "rev-vdW-DF2 force constants of an adsorbate by finite differences in our DFT code (72 atoms): 473 s on 16 vCPUs (Intel Xeon)."]}